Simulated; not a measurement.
{"material": "amorphous SiO₂/largely crystalline HfO₂ with an oxide layer of 75% Ce and 25% Lu", "family": "dipole layers between amorphous silica and largely crystalline hafnia", "design": {"dopant": "Lu", "codopant": "Ce", "share": 75}, "added_cations_1e14_per_cm2": {"Ce": 5.44, "Lu": 1.81}, "method": "Learned potentials made this structure. NEP89 quenched the two films, and PET-MAD relaxed them, and then, with every mass set to 25 u, melted the middle of the stack at 5000 K, held it at 3200 K for 4.5 ps, cooled it to 1400 K in 9 ps and then to 100 K, and relaxed it. r²SCAN at 500 eV (PAW, Γ point, dipole correction) then relaxed it for up to 12 steps, towards 0.12 eV/Å. Atoms tagged 0 stayed where the potentials put them, and those tagged 2 moved as one body. The undoped stacks' and crystalline oxides' values were calculated beforehand in the DFT code, with the same PAW files. A threshold shift is the vacuum step of a blank, which is the same stack with a layer of HfO₂, less this stack's.", "check_against_measurements": "This method missed its check: for six elements, differences between mean shifts were 0.32 V off, where 0.25 was allowed and predicting no change gives 0.44. That supports a large change's direction, and not its size. The other quantities are unchecked. No measured shift was compared for Ce. No measured shift was compared for Lu.", "limits": "There is no silicon channel, gate metal or fixed charge, and the layer was put at the interface by hand. The potentials have no explicit long-range electrostatics. PET-MAD's energies favour large dipoles more than r²SCAN's do, so it probably exaggerates differences between layers. The slab's free faces can set its gap. The melt's height is fixed by an assumed volume for each oxide, which the added thickness mostly repeats.", "note": "This is one small glass. Its step scatters from glass to glass by 0.6 to 1.2 V, depending on the layer, so only the mean of many is a prediction. A state's shares are as the DFT code divides it among the atoms, and another division would give other shares.", "zero_of_the_shifts": "The blank only adds HfO₂ to HfO₂, which should shift nothing, yet its vacuum step lies 0.26 ± 0.05 V from that of the stack with no layer, for an unknown cause. So the zero of these shifts is unsure by about that much, and those from the blank were mostly more negative than the measured ones.", "threshold_shift_of_all_cells_V": {"mean": -0.427, "standard_error": 0.062, "cells": 127, "mean_from_the_stack_with_no_layer": -0.159}, "r2SCAN": {"vacuum_step_hafnia_less_silica_eV": -0.427, "slab_gap_eV": 1.48, "highest_filled_state_shares": {"Si": 0.0, "O": 0.95, "Hf": 0.04, "Ce": 0.01, "Lu": 0.0}, "lowest_empty_state_shares": {"Si": 0.0, "O": 0.05, "Hf": 0.0, "Ce": 0.94, "Lu": 0.0}, "threshold_shift_V": 0.031, "largest_force_left_eV_per_angstrom": 0.089, "dopants": {"Ce": {"effective_coordination_number": 5.32, "oxygen_bond_angstrom": 2.267, "share_of_its_oxygens_on_Si": 0.32, "share_of_its_oxygens_on_Hf": 0.71}, "Lu": {"effective_coordination_number": 5.53, "oxygen_bond_angstrom": 2.235, "share_of_its_oxygens_on_Si": 0.7, "share_of_its_oxygens_on_Hf": 0.2}}, "Si_O_Si_bridges": 40, "oxygens_on_one_Si": 16, "O_O_bonds": 0}, "structure_from_the_learned_potentials": {"cell_angstrom": [10.5, 10.5, 30.0], "elements": "Si O O Si Si Si Si O O Si Si O Si O O O O O O Si O O Si O O O O Si O Si O Si O O O O O O Si O O O Si O Si O Si Si O Si O Si Si O O Si O O O O O O O Si O Si O O O O O O O O O O Hf O O O O O O Hf Hf O Hf Hf Hf Hf O Hf O O Hf Hf Hf O O O O O O Hf Hf O O O O O O O Hf O O Hf O O O O O Hf O Hf O O O O O O O Hf O Hf O Hf Hf O O O Hf O Hf Hf O O O Ce O Ce Lu O O O O Ce O O O Ce Ce O Ce O O O Lu", "tags": "11100111110010101000110110011010100010101011100001110010100110110111010111121121121111111211121121112122112111212211122121112212122112112111221111111111111111111111111", "positions_angstrom": [[7.616, 10.457, 14.642], [5.068, 5.281, 10.184], [3.197, 9.611, 12.064], [3.596, 3.694, 6.433], [5.059, 10.08, 8.253], [9.146, 4.58, 14.017], [1.267, 7.334, 11.087], [7.523, 9.307, 13.462], [9.643, 1.548, 11.396], [1.814, 9.376, 12.882], [6.963, 6.134, 8.02], [6.933, 4.547, 8.31], [0.34, 0.591, 10.907], [4.485, 0.013, 5.042], [10.465, 4.231, 14.953], [4.47, 0.942, 7.556], [0.523, 9.991, 12.101], [0.477, 1.61, 7.7], [4.698, 9.013, 7.105], [1.615, 8.083, 6.891], [1.651, 7.711, 12.719], [10.224, 5.746, 9.144], [4.222, 6.594, 6.386], [1.749, 5.824, 10.764], [8.084, 3.576, 10.518], [10.227, 4.294, 7.042], [6.672, 10.283, 8.419], [3.658, 8.888, 10.684], [3.654, 1.379, 15.503], [5.058, 1.201, 6.039], [1.791, 1.284, 10.699], [3.952, 9.093, 5.641], [10.216, 10.46, 9.56], [4.401, 7.62, 5.105], [2.312, 8.982, 5.682], [0.42, 6.954, 6.819], [0.068, 3.981, 11.164], [8.428, 6.353, 7.317], [4.509, 3.854, 9.577], [5.656, 6.439, 7.128], [2.266, 8.241, 10.167], [4.059, 3.789, 7.98], [2.903, 2.146, 11.568], [3.346, 3.383, 10.607], [7.202, 3.25, 9.213], [4.502, 2.638, 5.589], [7.608, 0.792, 7.52], [0.862, 3.185, 7.517], [8.03, 2.126, 8.392], [5.894, 6.601, 10.795], [1.896, 9.994, 14.356], [0.753, 4.821, 9.991], [9.959, 5.845, 7.558], [2.048, 3.235, 6.416], [7.026, 6.966, 11.978], [10.395, 0.1, 7.953], [6.817, 6.93, 9.434], [1.39, 3.783, 8.943], [3.802, 5.15, 5.784], [4.256, 9.912, 9.615], [4.306, 1.444, 11.996], [8.996, 0.065, 7.091], [2.156, 2.452, 12.993], [4.161, 5.115, 13.791], [0.916, 9.347, 7.692], [9.275, 3.097, 11.484], [5.733, 2.766, 9.677], [4.839, 7.855, 10.996], [6.688, 1.162, 6.204], [4.71, 5.917, 15.165], [2.917, 7.122, 7.3], [7.821, 4.437, 14.912], [10.018, 5.721, 19.813], [7.782, 2.594, 18.004], [9.601, 0.692, 17.599], [6.767, 0.233, 24.958], [6.474, 8.409, 17.413], [7.152, 9.769, 16.028], [8.697, 6.01, 23.318], [6.958, 7.225, 15.639], [3.659, 10.221, 20.766], [9.961, 3.969, 22.576], [9.123, 0.524, 14.882], [8.416, 0.948, 19.178], [2.771, 8.443, 19.712], [9.247, 9.817, 20.144], [2.776, 1.128, 19.133], [5.696, 6.53, 20.046], [0.257, 2.339, 21.602], [5.295, 5.81, 23.827], [9.145, 7.51, 21.298], [5.617, 2.284, 22.055], [2.184, 5.214, 16.429], [3.608, 9.401, 23.786], [5.71, 10.087, 20.172], [10.365, 5.899, 21.994], [7.634, 7.588, 22.611], [1.419, 0.872, 20.681], [0.813, 1.726, 15.855], [2.582, 6.852, 18.519], [6.679, 4.811, 24.801], [4.531, 3.546, 13.997], [0.399, 7.511, 23.082], [5.527, 9.852, 23.767], [9.466, 7.862, 19.276], [6.403, 8.37, 21.104], [7.441, 2.676, 22.868], [6.198, 6.072, 22.027], [3.479, 7.58, 21.354], [0.871, 8.335, 20.299], [2.019, 2.473, 22.702], [10.349, 3.658, 17.873], [2.771, 0.545, 22.53], [6.093, 7.88, 23.938], [8.243, 5.222, 17.418], [3.582, 6.709, 16.772], [5.443, 6.363, 17.761], [6.412, 0.265, 22.15], [4.653, 4.097, 22.804], [5.464, 3.747, 16.84], [3.541, 6.541, 24.329], [3.037, 4.143, 21.621], [6.788, 4.718, 19.76], [8.639, 4.269, 19.07], [8.576, 9.267, 23.229], [9.92, 0.801, 22.673], [3.993, 2.4, 20.769], [8.932, 2.397, 24.907], [10.148, 8.285, 14.502], [1.868, 5.636, 22.295], [4.488, 1.287, 23.354], [6.653, 5.29, 16.303], [2.801, 2.874, 18.166], [8.209, 0.926, 23.788], [2.286, 7.924, 15.761], [10.222, 9.3, 21.964], [8.333, 4.052, 24.003], [9.275, 2.515, 20.2], [1.38, 3.7, 20.438], [2.454, 10.016, 17.905], [2.491, 7.669, 23.085], [1.486, 9.6, 22.834], [4.879, 1.498, 13.869], [3.346, 9.879, 15.821], [4.7, 9.873, 14.245], [6.778, 1.286, 14.242], [7.017, 10.028, 18.637], [5.324, 3.068, 18.728], [7.532, 7.396, 18.91], [5.758, 7.88, 13.906], [0.987, 6.454, 14.641], [10.088, 8.14, 17.44], [2.54, 5.191, 13.818], [4.896, 6.038, 12.718], [4.674, 8.488, 16.413], [9.326, 2.472, 16.288], [10.226, 7.643, 10.98], [8.879, 3.368, 12.997], [9.584, 5.995, 13.418], [1.571, 4.698, 18.554], [10.493, 9.643, 16.029], [4.694, 0.903, 18.633], [2.139, 3.105, 15.042], [4.891, 8.44, 19.089], [4.079, 5.062, 20.077], [6.544, 1.671, 20.23], [8.946, 7.841, 12.583]]}, "structure_after_r2SCAN": {"cell_angstrom": [10.5, 10.5, 30.0], "elements": "Si O O Si Si Si Si O O Si Si O Si O O O O O O Si O O Si O O O O Si O Si O Si O O O O O O Si O O O Si O Si O Si Si O Si O Si Si O O Si O O O O O O O Si O Si O O O O O O O O O O Hf O O O O O O Hf Hf O Hf Hf Hf Hf O Hf O O Hf Hf Hf O O O O O O Hf Hf O O O O O O O Hf O O Hf O O O O O Hf O Hf O O O O O O O Hf O Hf O Hf Hf O O O Hf O Hf Hf O O O Ce O Ce Lu O O O O Ce O O O Ce Ce O Ce O O O Lu", "tags": "11100111110010101000110110011010100010101011100001110010100110110111010111121121121111111211121121112122112111212211122121112212122112112111221111111111111111111111111", "positions_angstrom": [[7.398, 10.286, 14.7], [5.044, 5.232, 10.199], [3.139, 9.509, 12.09], [3.596, 3.694, 6.433], [5.059, 10.08, 8.253], [8.925, 4.462, 14.026], [1.169, 7.3, 11.111], [7.287, 9.175, 13.488], [9.642, 1.526, 11.344], [1.732, 9.303, 12.89], [6.963, 6.134, 8.02], [6.933, 4.547, 8.31], [0.322, 0.544, 10.882], [4.485, 0.013, 5.042], [10.195, 4.152, 15.042], [4.47, 0.942, 7.556], [0.483, 9.963, 12.092], [0.477, 1.61, 7.7], [4.698, 9.013, 7.105], [1.615, 8.083, 6.891], [1.541, 7.646, 12.746], [10.203, 5.736, 9.147], [4.222, 6.594, 6.386], [1.707, 5.811, 10.776], [8.052, 3.569, 10.528], [10.227, 4.294, 7.042], [6.672, 10.283, 8.419], [3.567, 8.851, 10.657], [3.406, 1.257, 15.504], [5.058, 1.201, 6.039], [1.787, 1.198, 10.632], [3.952, 9.093, 5.641], [10.185, 10.416, 9.545], [4.401, 7.62, 5.105], [2.312, 8.982, 5.682], [0.42, 6.954, 6.819], [0.028, 3.972, 11.169], [8.428, 6.353, 7.317], [4.491, 3.806, 9.577], [5.656, 6.439, 7.128], [2.137, 8.243, 10.177], [4.059, 3.789, 7.98], [2.865, 2.059, 11.537], [3.338, 3.313, 10.61], [7.192, 3.243, 9.21], [4.502, 2.638, 5.589], [7.608, 0.792, 7.52], [0.862, 3.185, 7.517], [8.03, 2.126, 8.392], [5.833, 6.59, 10.712], [1.743, 9.863, 14.387], [0.724, 4.802, 9.994], [9.959, 5.845, 7.558], [2.048, 3.235, 6.416], [6.834, 6.839, 11.999], [10.395, 0.1, 7.953], [6.798, 6.946, 9.418], [1.39, 3.783, 8.943], [3.802, 5.15, 5.784], [4.218, 9.872, 9.602], [4.242, 1.346, 12.02], [8.996, 0.065, 7.091], [2.049, 2.333, 12.936], [3.9, 4.998, 13.852], [0.916, 9.347, 7.692], [9.248, 3.061, 11.472], [5.726, 2.734, 9.654], [4.717, 7.765, 10.911], [6.688, 1.162, 6.204], [4.453, 5.706, 15.258], [2.917, 7.122, 7.3], [7.528, 4.312, 14.8], [9.798, 5.461, 19.788], [7.555, 2.32, 18.021], [9.381, 0.46, 17.594], [6.539, -0.041, 24.962], [6.259, 8.179, 17.445], [6.96, 9.546, 16.065], [8.469, 5.735, 23.322], [6.725, 7.008, 15.652], [3.43, 9.95, 20.765], [9.733, 3.695, 22.581], [8.914, 0.337, 14.916], [8.202, 0.682, 19.185], [2.555, 8.193, 19.771], [9.054, 9.555, 20.137], [2.564, 0.909, 19.168], [5.452, 6.246, 20.063], [0.022, 2.072, 21.618], [5.067, 5.536, 23.832], [8.916, 7.237, 21.291], [5.385, 2.025, 22.073], [1.975, 5.02, 16.474], [3.38, 9.127, 23.79], [5.488, 9.819, 20.199], [10.133, 5.635, 22.011], [7.406, 7.314, 22.616], [1.196, 0.608, 20.694], [0.542, 1.597, 15.818], [2.352, 6.616, 18.562], [6.452, 4.537, 24.806], [4.317, 3.438, 13.986], [0.172, 7.236, 23.086], [5.299, 9.578, 23.772], [9.267, 7.608, 19.275], [6.19, 8.088, 21.086], [7.213, 2.402, 22.873], [5.971, 5.787, 22.019], [3.282, 7.303, 21.364], [0.66, 8.044, 20.338], [1.791, 2.198, 22.707], [10.137, 3.382, 17.896], [2.544, 0.27, 22.535], [5.865, 7.606, 23.942], [8.033, 4.831, 17.353], [3.352, 6.548, 16.823], [5.217, 6.112, 17.774], [6.185, -0.009, 22.155], [4.425, 3.822, 22.809], [5.304, 3.457, 16.798], [3.313, 6.267, 24.334], [2.798, 3.859, 21.641], [6.571, 4.463, 19.737], [8.429, 4.01, 19.088], [8.348, 8.993, 23.234], [9.692, 0.527, 22.677], [3.763, 2.118, 20.775], [8.704, 2.122, 24.912], [9.94, 8.157, 14.515], [1.64, 5.361, 22.3], [4.26, 1.013, 23.359], [6.412, 5.059, 16.299], [2.642, 2.646, 18.195], [7.981, 0.651, 23.793], [2.077, 7.766, 15.789], [9.993, 9.03, 21.982], [8.106, 3.778, 24.007], [9.046, 2.259, 20.199], [1.151, 3.428, 20.436], [2.191, 9.861, 17.856], [2.263, 7.394, 23.09], [1.258, 9.325, 22.838], [4.7, 1.38, 13.929], [3.154, 9.736, 15.874], [4.536, 9.759, 14.31], [6.582, 1.159, 14.397], [6.799, 9.768, 18.671], [5.126, 2.786, 18.698], [7.361, 7.131, 18.849], [5.525, 7.738, 13.972], [0.751, 6.338, 14.686], [9.938, 7.909, 17.452], [2.278, 5.04, 13.857], [4.568, 6.053, 12.857], [4.469, 8.3, 16.417], [9.045, 2.311, 16.297], [10.115, 7.572, 11.038], [8.831, 3.234, 12.998], [9.371, 5.872, 13.414], [1.375, 4.449, 18.56], [10.303, 9.49, 16.076], [4.466, 0.626, 18.626], [1.889, 2.942, 15.004], [4.656, 8.182, 19.091], [3.847, 4.785, 20.084], [6.318, 1.407, 20.237], [8.77, 7.736, 12.601]]}, "run_times": ["melt and quench of 2 cells with the learned potential PET-MAD, 64 runs (167 atoms): 2,022 to 11,481 s each on 4 vCPUs (AMD EPYC, Intel Xeon).", "r²SCAN relaxation, 128 runs (167 atoms): 419 to 11,751 s each on 16 vCPUs (AMD EPYC, Intel Xeon).", "HSE06 single point, 4 runs (167 atoms): 603 to 1,278 s each on 16 vCPUs (AMD EPYC, Intel Xeon)."]}